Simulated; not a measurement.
{"material": "A free film of monoclinic (P2₁/c) ZrO2 with (111) faces, 4 layers of cations thick, at its crystal's own lattice, bare", "series": ["A free film of monoclinic (P2₁/c) ZrO2 with (111) faces, at its crystal's own lattice, bare. What changes is the thickness.", "A free film of a compound in the phase monoclinic (P2₁/c) with (111) faces, 4 layers of cations thick, at its crystal's own lattice, bare. What changes is the compound.", "A free film of ZrO2 with faces that come from the fluorite cube's {111}, 4 layers of cations thick, at its crystal's own lattice, bare. What changes is the phase and its face."], "method": "Plane-wave PAW DFT in VASP 6.6.1, with static nuclei and a 600 eV cutoff, on a neutral periodic film of Zr16O32 with 14 Å of vacuum and a dipole correction. It was cut from the crystal's r²SCAN+rVV10 structure (indexed on a cell of 5.130, 5.234 and 5.291 Å at 90.0°, 99.1° and 90.0°), with a face of 7.328 × 7.442 Å at 115.0°. Energies are on a 1×2 k-mesh that is shifted off Γ. Levels are on a 2×2 one with Γ, which can miss a band's edge, and so are HSE06's energies, as differences from r²SCAN+rVV10's. One-shot HSE06 is HSE06's energy and levels on r²SCAN+rVV10's orbitals, without self-consistency. There is no vibrational energy, substrate or electrode. The learned potential PET-MAD, with an electrostatic term of ours, relaxed 277 arrangements of a face on 1 cut between the layers of cations, with the inside held, and then 14 whole films. It also relaxed 3 starts made from the forms that like films take at another thickness or strain, in a smaller cell or in a like compound. With steps from PET-MAD, r²SCAN+rVV10 relaxed 1 structure. No larger cell was searched, and no other phase unless this film or a like one fell into it. Every atom was free, with no symmetry. The other functionals' values are single points on that structure and on its crystal's. By our own marks, a film keeps its phase if at most a twentieth of its middle layers' bonds break, as few are new, and as vectors they lie within 0.42 Å of the crystal's on average. A bond that moves by over 1.2 Å counts as broken.", "known_errors": ["r²SCAN+rVV10's bare surface energies, as means over Wulff shapes, against 17 measured on oxides, nearly all by calorimetry on powders: 28% off on average (our mark is 25%), and 7 are too large in size; the changes between them are 79% off (mark 50%), and 37 of 49 go the right way. This missed our marks. The measurements disagree too: monoclinic ZrO2 has 3.45 J/m² by its heat of solution (Radha et al., 2009), and 1.93 by that of adsorbing water (Drazin and Castro, 2015).", "r²SCAN+rVV10's shifts of the outer atoms, against 18 from diffraction on TiO2, Al2O3, MgO and ZnO: 64% off on average (our mark is 40%), and 12 are too large in size; 16 of 18 have the right sign. This missed our marks.", "The crystals' ionisation energies in HSE06, one-shot or self-consistent, against 9 from photoemission on oxides and GaN: 7% off on average (our mark is 10%), and 3 are too large in size; the changes between them are 71% off (mark 50%), and 24 of 27 go the right way. This missed our marks.", "A search with twice the effort, from another seed, found a lower form, by over 0.02 J/m², in 0 of 40 bare films that keep their phase. The largest gain was 0.00 J/m², or 0% of their mean surface energy.", "The records give the forms so found, but a film with no such start may have missed as much.", "In PBEsol, Quantum ESPRESSO's energies for each area differ from VASP's by 1.1% on average, in 82 of our bare films.", "On average over the 319 of our bare ZrO2 films that had both, one-shot HSE06 differs from self-consistent HSE06 by 0.2% in the energy for each area, +0.05 eV (+0.6%) in the ionisation energy and +0.12 eV (+2.4%) in the gap."], "thickness_at_the_crystal's_density_nm": 1.14, "r²SCAN+rVV10_phase": "Of the 84 bonds that its middle has as cut, it has broken 0, and it has made 0 new. As vectors they lie 0.14 Å from the crystal's. The coordination there is 6.7. So it keeps its phase.", "energies": {"about": "The film's energy over that of its crystal, for the area of its two faces, so it's their mean.", "surface_energy_J_per_m2": {"r²SCAN+rVV10": 1.564, "r²SCAN": 1.343, "PBEsol": 1.287, "LDA": 1.525, "one-shot HSE06": 1.247, "HSE06": 1.246, "spread_as_percent_of_the_main_value": 20}, "the_compound's_usual_phase": "monoclinic (P2₁/c)", "the_film's_energy_over_that_phase's_crystal_meV_per_cation": {"r²SCAN+rVV10": 603.1, "r²SCAN": 517.6, "PBEsol": 496.2, "LDA": 587.9, "one-shot HSE06": 480.8, "HSE06": 480.4}}, "r²SCAN+rVV10_stress": {"about": "The film's stress beyond its crystal's, as the mean of its two faces. It's positive where a face would shrink, and x is along the cell's first axis.", "surface_stress_N_per_m": {"xx": 4.5, "yy": 2.0, "xy": -1.31}}, "levels_eV": {"the_top's_vacuum_over_the_bottom's": {"r²SCAN+rVV10": 0.0, "r²SCAN": 0.0, "PBEsol": 0.0, "LDA": 0.0, "HSE06": 0.0}, "about_the_edges": "Against the vacuum beside each face. The film's own edges are its last filled and first empty levels, wherever in the film they lie. The crystal's edges are those of the bulk, placed by the mean potential at the middle layers' cations, so they leave out surface states and confinement.", "the_film's_own_edges": {"r²SCAN+rVV10": {"top": {"ionisation_energy": 7.11, "electron_affinity": 2.85}, "bottom": {"ionisation_energy": 7.11, "electron_affinity": 2.85}, "gap": 4.26}, "one-shot HSE06": {"top": {"ionisation_energy": 7.85, "electron_affinity": 2.39}, "bottom": {"ionisation_energy": 7.85, "electron_affinity": 2.39}, "gap": 5.46}, "HSE06": {"top": {"ionisation_energy": 7.8, "electron_affinity": 2.44}, "bottom": {"ionisation_energy": 7.8, "electron_affinity": 2.44}, "gap": 5.36}}, "the_crystal's_edges": {"r²SCAN+rVV10": {"top": {"ionisation_energy": 7.23, "electron_affinity": 3.08}, "bottom": {"ionisation_energy": 7.23, "electron_affinity": 3.08}, "gap": 4.15}, "one-shot HSE06": {"top": {"ionisation_energy": 7.96, "electron_affinity": 2.65}, "bottom": {"ionisation_energy": 7.96, "electron_affinity": 2.65}, "gap": 5.31}, "HSE06": {"top": {"ionisation_energy": 7.92, "electron_affinity": 2.7}, "bottom": {"ionisation_energy": 7.92, "electron_affinity": 2.7}, "gap": 5.22}}}, "r²SCAN+rVV10_structure": {"about": "Coordinations are Hoppe's effective ones, with their weighted bond lengths. An anion's charge is Bader's, with its hydrogens'. A face's anions are those down to 1.2 Å under its outer layer of cations.", "space_group_within_0.05_A": "P-1", "its_cut_leaves_two_like_faces": true, "the_crystal": {"coordination": 6.7, "bond_A": 2.143, "bader_charge_e": 2.67, "anions": ["4 O on 3 cations at 2.10 Å, -1.31 e", "4 O on 4 cations at 2.21 Å, -1.36 e"]}, "layers_of_cations_from_the_top": {"coordination": [5.5, 6.7, 6.7, 5.5], "bond_A": [2.116, 2.138, 2.138, 2.116], "bader_charge_e": [2.63, 2.67, 2.67, 2.63]}, "spacings_between_them_A": [2.834, 2.849, 2.834], "their_changes_from_the_crystal's_percent": [-0.1, 0.4, -0.2], "each_face's_anions_and_any_foreign_ones_inside": {"top": ["2 O on 2 cations at 2.01 Å, -1.26 e", "4 O on 3 cations at 2.16 Å, -1.34 e", "2 O on 4 cations at 2.22 Å, -1.35 e"], "bottom": ["2 O on 2 cations at 2.01 Å, -1.26 e", "4 O on 3 cations at 2.16 Å, -1.34 e", "2 O on 4 cations at 2.22 Å, -1.35 e"]}, "cell_A": [[7.328, 0.0, 0.0], [-3.15, 6.743, 0.0], [0.0, 0.0, 24.7]], "fractional_positions": {"O": "0.6996 0.9063 0.7171; 0.3410 0.0057 0.7063; 0.8929 0.6254 0.7037; 0.3216 0.5045 0.6959; 0.5451 0.3303 0.6517; 0.9476 0.2030 0.6501; 0.4850 0.8245 0.6314; 0.1145 0.9212 0.6261; 0.0751 0.5701 0.6034; 0.7120 0.6650 0.5956; 0.2602 0.2977 0.5860; 0.6691 0.1585 0.5789; 0.8995 0.9916 0.5365; 0.3060 0.8494 0.5301; 0.8502 0.4848 0.5194; 0.4935 0.5825 0.5107; 0.4339 0.2302 0.4893; 0.0772 0.3278 0.4806; 0.6217 0.9636 0.4699; 0.0280 0.8210 0.4635; 0.2583 0.6541 0.4211; 0.6671 0.5147 0.4140; 0.2156 0.1475 0.4044; 0.8528 0.2426 0.3966; 0.8129 0.8913 0.3739; 0.4428 0.9884 0.3686; 0.9800 0.6098 0.3499; 0.3824 0.4823 0.3483; 0.6063 0.3082 0.3041; 0.0350 0.1869 0.2963; 0.5868 0.8070 0.2937; 0.2284 0.9063 0.2829", "Zr": "0.6348 0.6531 0.6789; 0.1693 0.7122 0.6765; 0.6375 0.0902 0.6688; 0.2283 0.1985 0.6655; 0.9858 0.3045 0.5655; 0.5534 0.3747 0.5611; 0.0174 0.7779 0.5541; 0.5783 0.8443 0.5500; 0.3493 0.9684 0.4500; 0.9102 0.0347 0.4459; 0.3737 0.4378 0.4389; 0.9414 0.5080 0.4345; 0.6994 0.6143 0.3346; 0.2905 0.7226 0.3313; 0.7588 0.1007 0.3234; 0.2934 0.1596 0.3211"}}, "run_times": ["a crystal's r²SCAN+rVV10 relaxation in VASP, with steps from PET-MAD, 10 runs (12 to 24 atoms): 274 to 1,537 s each on 16 vCPUs (AMD EPYC, Intel Xeon).", "a search of the faces with the learned potential PET-MAD, 2 runs (48 atoms): 171 to 262 s each on 16 vCPUs (Intel Xeon).", "a film's r²SCAN+rVV10 relaxation in VASP, with steps from PET-MAD (48 atoms): 427 s on 16 vCPUs (Intel Xeon).", "relaxations with the learned potential PET-MAD (48 atoms): 39 s on 8 vCPUs (Intel Xeon).", "a film's single points in VASP, in r²SCAN+rVV10, r²SCAN, PBEsol and the LDA, with Bader's charges by critic2 (48 atoms): 767 s on 16 vCPUs (AMD EPYC).", "a film's one-shot HSE06 single point in VASP, after one in r²SCAN+rVV10 (48 atoms): 773 s on 16 vCPUs (AMD EPYC).", "a film's HSE06 single point in VASP, after one in r²SCAN+rVV10 (48 atoms): 4,663 s on 32 vCPUs (AMD EPYC).", "a crystal's single points in VASP, in r²SCAN+rVV10, r²SCAN, PBEsol and the LDA, with Bader's charges by critic2 (12 atoms): 274 s on 8 vCPUs (AMD EPYC).", "a crystal's one-shot HSE06 single point in VASP, after one in r²SCAN+rVV10, 2 runs (12 atoms): 165 to 197 s each on 8 vCPUs (AMD EPYC, Intel Xeon).", "a crystal's HSE06 single point in VASP, after one in r²SCAN+rVV10, 2 runs (12 atoms): 995 to 1,148 s each on 32 vCPUs (AMD EPYC, Intel Xeon).", "a crystal's single points in VASP, in r²SCAN+rVV10, r²SCAN, PBEsol and the LDA, with Bader's charges by critic2 (12 atoms): 179 s on 16 vCPUs (AMD EPYC).", "a crystal's r²SCAN+rVV10 relaxation in VASP, with steps from PET-MAD, 2 runs (12 atoms): 330 to 446 s each on 8 vCPUs (Intel Xeon)."]}